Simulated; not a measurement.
{"formula": "LaAuGe3", "space_group": "Cmcm", "property": "optical response and colour of a metal", "method": {"name": "r²SCAN", "program": "dft", "known_error": "In our tests on 21 metals, its reflectance near 633 nm missed the measured one by 4 percentage points in the median, but by 19 to 28 in copper, TiN and AuAl₂, and in an earlier test by 38 in VN."}, "notes": ["The spectrum is that of independent particles, without local fields or spin–orbit coupling. The free electrons' damping isn't calculated, but taken as 0.1 eV. The transitions between bands are smeared by 0.1 eV, and their lifetimes, which would smooth peaks and dips, are left out.", "A reflectance is a flat surface's at normal incidence, and the colour is that of its mirror reflection in daylight. They and ε are means over polarisations. The film is free-standing and has that mean ε, and the sunlight is AM1.5G. The sphere is far smaller than the wavelength, and a value for a range is a mean over photon energy.", "r²SCAN puts the filled d bands of Au too high, so any transitions from them begin too low, in a true metal by some tenths of an eV. r²SCAN misplaces the f levels of La, so the transitions from or to them are unreliable.", "The lowest plasmon is taken as the first energy at which ε₁ rises through zero with an ε₂ under 2, or under 5 if that zero is sharp. The strongest peak of energy loss can lie far higher. Over 8 eV ε₁ often grazes zero, so the plasmon can be many eV wide, and another zero could have counted. Its energy hasn't been tested against measurement."], "values": {"unscreened_plasma_energy_of_free_electrons_eV": 5.53, "least_unscreened_plasma_energy_over_polarisations_eV": 2.97, "polarisation_of_plasmon_and_onset": "along c", "lowest_plasmon_eV": 14.15, "interband_onset_eV": null, "reflectance_percent": {"450 nm": 61, "550 nm": 61, "633 nm": 65, "650 nm": 66}, "permittivity_at_633_nm": {"ε1": -8.1, "ε2": 24}, "interband_ε2": {"0.5 eV": 77, "0.75 eV": 34, "1 eV": 27, "1.25 eV": 28, "1.5 eV": 31, "2 eV": 23, "3 eV": 16, "5 eV": 6.3}, "plasmonic_quality_−ε1/ε2_at_633_nm": 0.34, "colour_CIELAB": {"L*": 83, "a*": 3, "b*": 1, "C*": 3}, "sunlight_absorbed_by_an_opaque_piece_percent": 34, "daylight_through_a_10_nm_film_percent": 20, "width_of_hyperbolic_range_eV": 0.07, "absorption_of_a_small_sphere_in_water_um2_per_um3": {"400 to 700 nm": 13, "700 to 1350 nm": 3.5}, "mean_interband_ε2_from_800_to_2500_nm": 34}, "structure": {"cell": {"a": 6.693, "b": 9.594, "c": 6.661}, "sites": [["La", "4c", 0, 0.2471, 0.25], ["Au", "4c", 0, 0.6293, 0.25], ["Ge", "4c", 0, 0.8909, 0.25], ["Ge", "8e", 0.2587, 0, 0]], "relaxed_in": "r²SCAN", "starting_structure": "a calculated one from the Alexandria database"}, "ground_state": {"method": "r²SCAN", "program": "dft", "energy_above_hull_meV_per_atom": 119, "magnetic_order": "none"}, "notes_on_the_results": {"notes": ["The free electrons' plasma energy is 5.53 eV (6.3 along a, 3.0 along b and 6.6 along c). The plasmon is given for light polarised along c, where the crystal conducts best. With the transitions between bands, the lowest plasmon lies at 14.15 eV, where that polarisation's ε₁ rises through zero and ε₂, with the free electrons' part, is 0.69.", "For light polarised along c, the ε₂ of the transitions between bands is already over 1 at 0.3 eV, the lowest energy that is looked at, so no onset is given. A clear window, in which it stays under 1 just above the plasmon, is looked for only where the plasmon lies under 5 eV.", "At 633 nm, by axis, ε is −14 + 23i along a, 3.0 + 27i along b and −13 + 23i along c. Depending on the polarisation, it reflects 69% along a, 57% along b and 69% along c, a contrast of 13 points by the unrounded values.", "The absorption of a small sphere of it in water has no strong, clear peak between 0.5 and 5 eV, but rises to 84 μm² per μm³ by 5 eV. The sphere's plasmon needs ε₁ near −3.5 and a small ε₂.", "From 0.98 eV to 1.05 eV the crystal is hyperbolic: ε₁ is negative for one polarisation and positive for another, and in both larger in size than ε₂. The loss matters least at 1.02 eV, where ε is −31 + 38i along a, 18 + 17i along b and −37 + 34i along c. Its lower end is set by the positive ε₁, and just beyond it ε is 16 + 17i along b. Its upper end is set by the negative ε₁, and just beyond it ε is −33 + 33i along c.", "The remaining notes are on the crystal's structure and ground state.", "The crystal's relaxation began in space group P2_1/m with 10 atoms in the primitive cell, and ended within 0.03 Å of the higher symmetry of space group Cmcm."]}, "run_times": {"this_property": ["r²SCAN single point with independent-particle optics (10 atoms, 300 k-points, 150-point k-mesh for the optics, 159 bands, k·p interpolation between the k-points): 26 s on 16 vCPUs (AMD EPYC)."]}}